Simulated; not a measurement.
{"material": "AuAl₂ on AlN(000-1)", "family": "contacts to nitride semiconductors", "design": {"semiconductor": "AlN", "face": "(000-1)", "contact": "AuAl2"}, "name": "AuAl₂ on AlN(000-1)", "semiconductor": "AlN", "semiconductor_face": "(000-1)", "contact": "AuAl2", "contact_structure": "fluorite type", "contact_space_group": "Fm-3m", "spin": "none, so any magnetic order is left out", "terminating_element": null, "segregated_element": null, "method": "Periodic cells of alternating semiconductor and contact, each with two interfaces and its own orientation of the contact, which takes the strain. The learned potential PET-MAD chose each cell's endings and arrangement. Our DFT code then relaxed all but the semiconductor's middle in r²SCAN (PAW, 480 eV). A barrier joins r²SCAN's Fermi level to the bulk's HSE06 band edges through the electrostatic potential in that middle, with spin–orbit coupling in the valence edge. It is the named face's, and the interface energy is the mean of that face's and the opposite one's. The interface energy is against the bulk semiconductor and the strained contact, whose strain energy is the learned potential's, at the chemical potentials given, which are in the middle of any range that is left free, and against the pure element for any added atoms. That with no reservoir has each cell at the potentials that favour it least, of those that the two crystals allow. A relaxation has settled once its forces are under 0.12 eV/Å and the next step promises under 0.03 eV, or once they are under 0.35 eV/Å and two steps have gained under 0.03 eV.", "check_against_measurements": {"summary": "This method failed its comparison with measurements on such contacts. Against published electron barriers of 13 contacts on GaN and AlN, it was 1.16 eV off (root mean square), though studies of n-type and p-type layers differ by more than that among themselves. Within one study, the difference between two contacts was 1.00 eV off, which is worse than the 0.42 eV of predicting none. AlGaN₂, BN, most compounds and interface energies are unchecked. That comparison came before the search was made to favour stoichiometric faces, and a rerun of most of its cases was still worse than predicting none. The calculated gaps of GaN and AlN are 3.15 and 5.61 eV, against a measured 3.43 (Liu et al., MRS Proceedings) and 6.02 (Physical Review B 82, 075208, 2010). So these values are this method's, and aren't known to be a real contact's.", "properties": {}}, "notes": ["with one cell, the barrier is that of the arrangement found, and another search could give a different one", "on this polar face the barrier is rough, as the potential's slope in the semiconductor's middle is followed in a straight line to the face", "every interface is clean and at 0 K; the search lets the outer 3 to 4 Å of each crystal mix, which for a reactive metal can take up most or all of the contact, as that may be only 11 Å thick", "the search is short and can miss the lowest arrangement, and the barriers have no image lowering or band bending", "the k-mesh is shifted to leave out the zone's centre, so states at a band's very edge aren't sampled; a negative barrier means that the Fermi level lies in the band, and its size is rough", "VASP supplied the band edges' small steps from the k-mesh to the true extrema, and the spin–orbit shift", "in choosing the cells, any more or less N than a stoichiometric face has was priced at whichever end of the semiconductor's range of chemical potentials favours it least", "the search could add or remove outer atoms, so the element that meets the contact needn't be the one that usually ends this face"], "electron_barrier_eV": 2.44, "hole_barrier_eV": 3.17, "hse06_band_gap_eV": 5.61, "interface_energy_J_per_m2": 1.9, "interface_energy_with_no_reservoir_J_per_m2": 2.1, "values_are": "means over the cells", "cells_without_a_result": 0, "barrier_standard_error_eV": 0.27, "barrier_standard_error_is": "from the 0.27 eV by which such a contact's cells usually scatter", "chemical_potentials_against_the_elements_eV": {"Al": -0.36, "N": -2.9, "Au": -0.73}, "cells": [{"contact_face": "(111)", "contact_strains_percent": [-3.3, -3.3], "area_angstrom2": 58.5, "formula": "Al91Au16N63", "electron_barrier_eV": 2.44, "hole_barrier_eV": 3.17, "interface_energy_J_per_m2": 1.9, "rough_electron_barrier_at_the_opposite_face_eV": 2.67, "k_mesh": [4, 4, 1], "largest_force_eV_per_angstrom": 0.037, "relaxation_settled": true, "thickest_mixed_layer_angstrom": 0.0, "contact_atoms": 44, "contact_atoms_over_3.6_angstrom_from_the_semiconductors": 29, "structure_from_the_learned_potential": {"lattice_angstrom": [[6.212, 5.38, 0.0], [-7.765, 2.69, 0.0], [2.253, 1.322, 36.438]], "species": ["Al", "Al", "Al", "Al", "Al", "Al", "Al", "Al", "Au", "Au", "Au", "Au", "Al", "Al", "Al", "Al", "Al", "Al", "Al", "N", "N", "N", "N", "N", "N", "N", "Al", "Al", "Al", "Al", "Al", "Al", "Al", "N", "N", "N", "N", "N", "N", "N", "Al", "Al", "Al", "Al", "Al", "Al", "Al", "N", "N", "N", "N", "N", "N", "N", "Al", "Al", "Al", "Al", "Al", "Al", "Al", "N", "N", "N", "N", "N", "N", "N", "Al", "Al", "Al", "Al", "Al", "Al", "Al", "N", "N", "N", "N", "N", "N", "N", "Al", "Al", "Al", "Al", "Al", "Al", "Al", "N", "N", "N", "N", "N", "N", "N", "Al", "Al", "Al", "Al", "Al", "Al", "Al", "N", "N", "N", "N", "N", "N", "N", "Al", "Al", "Al", "Al", "Al", "Al", "Al", "N", "N", "N", "N", "N", "N", "N", "Al", "Al", "Al", "Al", "Al", "Al", "Al", "N", "N", "N", "N", "N", "N", "N", "Al", "Al", "Al", "Al", "Al", "Au", "Au", "Au", "Au", "Al", "Al", "Al", "Al", "Al", "Al", "Al", "Au", "Au", "Au", "Au", "Al", "Al", "Al", "Al", "Al", "Al", "Al", "Al", "Au", "Au", "Au", "Au"], "cartesian_positions_angstrom": [[1.649, 2.717, -15.262], [-2.247, 4.044, -15.174], [4.699, 5.407, -15.155], [0.845, 6.732, -15.151], [-3.762, 5.814, -13.448], [-6.979, 3.131, -13.37], [0.073, 4.525, -13.435], [-3.053, 1.82, -13.418], [1.641, 2.709, -12.707], [-2.219, 4.03, -12.557], [4.649, 5.373, -12.549], [0.838, 6.765, -12.548], [6.184, 5.379, -10.29], [-3.087, 5.353, -10.3], [0.009, 5.4, -10.303], [-4.701, 2.638, -10.247], [-1.579, 2.753, -10.249], [3.172, 5.372, -10.25], [1.554, 2.686, -10.177], [-1.552, 6.275, -9.698], [-0.007, 3.612, -9.682], [3.138, 3.579, -9.684], [-6.233, 3.563, -9.676], [-3.17, 3.571, -9.656], [-1.535, 0.959, -9.654], [1.594, 6.226, -9.66], [-1.553, 6.276, -7.758], [-0.007, 3.599, -7.743], [3.121, 3.586, -7.744], [-6.22, 3.574, -7.74], [-3.124, 3.584, -7.728], [-1.548, 0.913, -7.726], [1.562, 6.262, -7.729], [1.554, 2.69, -7.201], [-3.101, 5.377, -7.179], [-0.001, 5.384, -7.179], [6.207, 5.375, -7.179], [3.118, 5.376, -7.176], [-1.557, 2.702, -7.175], [-4.668, 2.679, -7.175], [-4.661, 2.687, -5.258], [-3.103, 5.379, -5.262], [-1.553, 2.693, -5.258], [-0.001, 5.381, -5.262], [-0.001, -0.003, -5.262], [1.554, 2.69, -5.269], [3.109, 5.377, -5.258], [-6.214, 3.587, -4.693], [3.105, 3.583, -4.692], [-3.108, 3.586, -4.689], [-1.553, 6.275, -4.687], [-1.553, 0.898, -4.69], [0.002, 3.586, -4.692], [1.553, 6.274, -4.689], [-6.212, 3.586, -2.781], [3.106, 3.586, -2.781], [-3.106, 3.586, -2.781], [-1.553, 6.276, -2.781], [-1.553, 0.897, -2.781], [0.0, 3.586, -2.781], [1.553, 6.276, -2.781], [-4.659, 2.69, -2.193], [-3.106, 5.38, -2.193], [-1.553, 2.69, -2.193], [0.0, 5.38, -2.193], [0.0, 0.0, -2.193], [1.553, 2.69, -2.193], [3.106, 5.38, -2.193], [-4.659, 2.69, -0.294], [-3.106, 5.38, -0.294], [-1.553, 2.69, -0.294], [0.0, 5.38, -0.294], [0.0, 0.0, -0.294], [1.553, 2.69, -0.294], [3.106, 5.38, -0.294], [-6.212, 3.586, 0.294], [3.106, 3.586, 0.294], [-3.106, 3.586, 0.294], [-1.553, 6.276, 0.294], [-1.553, 0.897, 0.294], [0.0, 3.586, 0.294], [1.553, 6.276, 0.294], [-6.212, 3.586, 2.193], [3.106, 3.586, 2.193], [-3.106, 3.586, 2.193], [-1.553, 6.276, 2.193], [-1.553, 0.897, 2.193], [0.0, 3.586, 2.193], [1.553, 6.276, 2.193], [-4.659, 2.69, 2.781], [-3.106, 5.38, 2.781], [-1.553, 2.69, 2.781], [0.0, 5.38, 2.781], [0.0, 0.0, 2.781], [1.553, 2.69, 2.781], [3.106, 5.38, 2.781], [-4.658, 2.686, 4.674], [-3.101, 5.381, 4.674], [-1.556, 2.688, 4.674], [0.001, 5.38, 4.669], [0.001, 0.004, 4.674], [1.551, 2.692, 4.674], [3.11, 5.377, 4.674], [-6.21, 3.587, 5.275], [3.106, 3.584, 5.275], [-3.108, 3.587, 5.275], [-1.545, 6.281, 5.282], [-1.553, 0.896, 5.295], [-0.009, 3.59, 5.282], [1.554, 6.266, 5.282], [-6.205, 3.591, 7.158], [-3.113, 3.591, 7.158], [3.106, 3.578, 7.158], [-0.028, 3.597, 7.168], [-1.531, 6.296, 7.167], [1.559, 6.247, 7.168], [-1.553, 0.896, 7.192], [1.527, 2.703, 7.754], [-3.081, 5.395, 7.755], [-4.657, 2.661, 7.755], [0.023, 0.019, 7.796], [-1.581, 2.699, 7.796], [3.112, 5.35, 7.797], [0.0, 5.38, 7.825], [-3.042, 5.43, 9.622], [1.48, 2.718, 9.621], [-4.645, 2.611, 9.622], [0.077, 0.087, 9.684], [-1.664, 2.712, 9.684], [3.144, 5.271, 9.684], [0.001, 5.38, 9.731], [-1.552, 0.896, 10.232], [3.097, 3.442, 10.285], [-3.224, 3.666, 10.284], [-6.082, 3.65, 10.284], [-1.516, 6.364, 10.314], [-0.093, 3.573, 10.312], [1.612, 6.201, 10.314], [-4.659, 4.483, 11.48], [-1.553, 0.899, 12.135], [-0.439, 3.379, 12.185], [-1.516, 6.762, 12.187], [1.954, 6.005, 12.187], [3.805, 4.084, 13.112], [0.78, 1.261, 13.107], [-3.026, 2.742, 13.103], [0.0, 5.38, 13.542], [1.575, 3.491, 14.152], [-5.362, 2.316, 14.14], [-2.429, 4.964, 14.153], [-0.006, 5.377, 16.024], [3.856, 4.12, 15.723], [-3.019, 2.66, 15.711], [0.707, 1.286, 15.713], [-2.409, 4.958, 16.765], [1.558, 3.504, 16.767], [-5.371, 2.29, 16.746], [-1.553, 0.894, 16.723], [2.341, 5.798, 17.689], [-1.536, 7.198, 17.686], [-0.818, 3.138, 17.699], [-4.667, 4.48, 17.792], [-2.345, 4.937, 19.385], [1.536, 3.564, 19.388], [-5.413, 2.24, 19.364], [-1.55, 0.895, 19.343], [-4.673, 4.463, 20.42], [-0.799, 3.138, 20.348], [-1.519, 7.177, 20.33], [2.327, 5.82, 20.338]]}, "structure_relaxed_in_r2scan": {"lattice_angstrom": [[6.212, 5.38, 0.0], [-7.765, 2.69, 0.0], [2.234, 1.297, 36.516]], "species": ["Al", "Al", "Al", "Al", "Al", "Al", "Al", "Al", "Au", "Au", "Au", "Au", "Al", "Al", "Al", "Al", "Al", "Al", "Al", "N", "N", "N", "N", "N", "N", "N", "Al", "Al", "Al", "Al", "Al", "Al", "Al", "N", "N", "N", "N", "N", "N", "N", "Al", "Al", "Al", "Al", "Al", "Al", "Al", "N", "N", "N", "N", "N", "N", "N", "Al", "Al", "Al", "Al", "Al", "Al", "Al", "N", "N", "N", "N", "N", "N", "N", "Al", "Al", "Al", "Al", "Al", "Al", "Al", "N", "N", "N", "N", "N", "N", "N", "Al", "Al", "Al", "Al", "Al", "Al", "Al", "N", "N", "N", "N", "N", "N", "N", "Al", "Al", "Al", "Al", "Al", "Al", "Al", "N", "N", "N", "N", "N", "N", "N", "Al", "Al", "Al", "Al", "Al", "Al", "Al", "N", "N", "N", "N", "N", "N", "N", "Al", "Al", "Al", "Al", "Al", "Al", "Al", "N", "N", "N", "N", "N", "N", "N", "Al", "Al", "Al", "Al", "Al", "Au", "Au", "Au", "Au", "Al", "Al", "Al", "Al", "Al", "Al", "Al", "Au", "Au", "Au", "Au", "Al", "Al", "Al", "Al", "Al", "Al", "Al", "Al", "Au", "Au", "Au", "Au"], "cartesian_positions_angstrom": [[1.643, 2.742, -15.297], [-2.235, 4.077, -15.222], [4.718, 5.418, -15.19], [0.874, 6.748, -15.198], [-3.719, 5.806, -13.493], [-6.974, 3.152, -13.403], [0.135, 4.57, -13.559], [-2.992, 1.861, -13.483], [1.667, 2.743, -12.732], [-2.115, 4.065, -12.585], [4.66, 5.361, -12.574], [0.883, 6.803, -12.588], [6.16, 5.382, -10.305], [-3.083, 5.344, -10.337], [0.008, 5.391, -10.324], [-4.72, 2.619, -10.274], [-1.595, 2.77, -10.281], [3.187, 5.372, -10.268], [1.564, 2.68, -10.213], [-1.55, 6.274, -9.696], [-0.002, 3.604, -9.68], [3.146, 3.578, -9.679], [-6.245, 3.558, -9.67], [-3.194, 3.566, -9.65], [-1.543, 0.981, -9.634], [1.597, 6.208, -9.649], [-1.555, 6.273, -7.781], [-0.006, 3.594, -7.769], [3.122, 3.584, -7.769], [-6.224, 3.571, -7.765], [-3.132, 3.581, -7.755], [-1.551, 0.919, -7.743], [1.562, 6.256, -7.75], [1.554, 2.688, -7.19], [-3.102, 5.374, -7.172], [-0.004, 5.381, -7.173], [6.202, 5.374, -7.17], [3.118, 5.373, -7.164], [-1.56, 2.708, -7.163], [-4.674, 2.674, -7.165], [-4.664, 2.686, -5.267], [-3.105, 5.378, -5.273], [-1.555, 2.695, -5.267], [-0.003, 5.38, -5.273], [-0.003, -0.003, -5.271], [1.553, 2.689, -5.279], [3.108, 5.376, -5.266], [-6.215, 3.587, -4.682], [3.105, 3.583, -4.682], [-3.111, 3.586, -4.679], [-1.554, 6.275, -4.678], [-1.553, 0.899, -4.68], [0.002, 3.586, -4.682], [1.552, 6.272, -4.68], [-6.212, 3.586, -2.781], [3.106, 3.586, -2.781], [-3.106, 3.586, -2.781], [-1.553, 6.276, -2.781], [-1.553, 0.897, -2.781], [0.0, 3.586, -2.781], [1.553, 6.276, -2.781], [-4.659, 2.69, -2.193], [-3.106, 5.38, -2.193], [-1.553, 2.69, -2.193], [0.0, 5.38, -2.193], [0.0, 0.0, -2.193], [1.553, 2.69, -2.193], [3.106, 5.38, -2.193], [-4.659, 2.69, -0.294], [-3.106, 5.38, -0.294], [-1.553, 2.69, -0.294], [0.0, 5.38, -0.294], [0.0, 0.0, -0.294], [1.553, 2.69, -0.294], [3.106, 5.38, -0.294], [-6.212, 3.586, 0.294], [3.106, 3.586, 0.294], [-3.106, 3.586, 0.294], [-1.553, 6.276, 0.294], [-1.553, 0.897, 0.294], [0.0, 3.586, 0.294], [1.553, 6.276, 0.294], [-6.212, 3.586, 2.193], [3.106, 3.586, 2.193], [-3.106, 3.586, 2.193], [-1.553, 6.276, 2.193], [-1.553, 0.897, 2.193], [0.0, 3.586, 2.193], [1.553, 6.276, 2.193], [-4.659, 2.69, 2.781], [-3.106, 5.38, 2.781], [-1.553, 2.69, 2.781], [0.0, 5.38, 2.781], [0.0, 0.0, 2.781], [1.553, 2.69, 2.781], [3.106, 5.38, 2.781], [-4.658, 2.685, 4.682], [-3.1, 5.382, 4.682], [-1.556, 2.688, 4.68], [0.001, 5.38, 4.672], [0.001, 0.006, 4.68], [1.55, 2.693, 4.681], [3.111, 5.377, 4.68], [-6.209, 3.589, 5.264], [3.107, 3.584, 5.264], [-3.107, 3.588, 5.265], [-1.541, 6.284, 5.27], [-1.552, 0.897, 5.286], [-0.01, 3.592, 5.271], [1.555, 6.264, 5.271], [-6.204, 3.59, 7.159], [-3.109, 3.59, 7.161], [3.106, 3.58, 7.16], [-0.028, 3.598, 7.17], [-1.524, 6.298, 7.168], [1.559, 6.243, 7.169], [-1.551, 0.897, 7.198], [1.527, 2.703, 7.726], [-3.078, 5.399, 7.719], [-4.656, 2.659, 7.721], [0.024, 0.02, 7.776], [-1.577, 2.699, 7.775], [3.113, 5.352, 7.776], [0.001, 5.379, 7.813], [-3.044, 5.436, 9.597], [1.483, 2.712, 9.609], [-4.64, 2.613, 9.6], [0.08, 0.09, 9.683], [-1.661, 2.713, 9.682], [3.145, 5.272, 9.683], [0.002, 5.38, 9.749], [-1.55, 0.898, 10.196], [3.096, 3.441, 10.228], [-3.22, 3.674, 10.216], [-6.072, 3.645, 10.239], [-1.525, 6.367, 10.286], [-0.084, 3.564, 10.296], [1.616, 6.211, 10.286], [-4.633, 4.475, 11.463], [-1.577, 0.898, 12.115], [-0.407, 3.36, 12.181], [-1.549, 6.745, 12.17], [1.949, 6.043, 12.17], [3.806, 4.065, 13.171], [0.743, 1.267, 13.21], [-3.056, 2.736, 13.177], [-0.009, 5.392, 13.53], [1.568, 3.525, 14.229], [-5.383, 2.309, 14.225], [-2.423, 4.95, 14.229], [0.003, 5.374, 16.003], [3.85, 4.099, 15.784], [-3.058, 2.666, 15.789], [0.734, 1.309, 15.818], [-2.376, 4.949, 16.858], [1.558, 3.538, 16.852], [-5.402, 2.272, 16.849], [-1.55, 0.898, 16.778], [2.336, 5.806, 17.701], [-1.551, 7.201, 17.731], [-0.802, 3.132, 17.737], [-4.673, 4.48, 17.794], [-2.358, 4.919, 19.475], [1.532, 3.544, 19.446], [-5.45, 2.251, 19.454], [-1.548, 0.899, 19.404], [-4.675, 4.459, 20.462], [-0.796, 3.13, 20.388], [-1.56, 7.17, 20.37], [2.317, 5.816, 20.313]]}}], "notes_on_the_results": {"notes": ["the search could add or remove atoms at the chemical potentials given, as if from a reservoir, and the interface energy includes what that gained; had the two crystals been their only source, with pure elements left over, the same cells would give 2.10 J/m², or less if those elements reacted in turn"]}, "run_times": ["structure search with the learned potential PET-MAD (170 atoms): 663 s on 16 vCPUs (Intel Xeon).", "r²SCAN relaxation in our DFT code (170 atoms): 263 s on 16 vCPUs (Intel Xeon).", "r²SCAN single point in our DFT code (170 atoms): 434 s on 16 vCPUs (Intel Xeon)."]}